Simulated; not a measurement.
{"formula": "BaSnO3", "space_group": "Pm-3m", "property": "point defect", "of": {"defect": "Ba on Sn's site"}, "method": {"name": "HSE06 supercell at one k-point, with the atoms relaxed from where r²SCAN left them after a search in PBEsol, and corrected for its size, with r²SCAN's changes of energy in a larger supercell of 130 atoms", "program": "VASP 6.6.1, with our DFT code for the band gap and the permittivities, and pydefect 0.10.1 for the correction", "known_error": "This sort of defect wasn't checked systematically, but donors' levels deeper than 0.1 eV were 0.3 eV from measured ones on average, and anion vacancies' 0.5 eV; those tests had no larger supercell and no relaxation in the hybrid."}, "notes": ["Each charge's spin was chosen in PBEsol, at a k-point that splits degenerate levels, so a higher one may be the true one. Only the nearest neighbours are listed, so longer bonds may be left out.", "The remaining notes are on the crystal's structure and ground state.", "The gap of an oxide of Zn, Cd, In or tetravalent Sn in r²SCAN is often half the real one."], "caution": "Some of these results are doubtful; see the notes after them.", "structure": {"cell": {"a": 4.131}, "sites": [["Ba", "1a", 0, 0, 0], ["Sn", "1b", 0.5, 0.5, 0.5], ["O", "3c", 0, 0.5, 0.5]], "relaxed_in": "r²SCAN", "starting_structure": "a measured one from the Crystallography Open Database"}, "values": {"host_band_gap_eV": 2.51}, "ground_state": {"method": "r²SCAN", "program": "our DFT code", "energy_above_hull_meV_per_atom": 0, "magnetic_order": "none"}, "notes_on_the_results": {"notes": ["Charges from +2 to −2 were calculated, in a supercell of 60 atoms whose images lie 10.1 Å apart. There, at one mean-value k-point, away from Γ, VASP relaxed 15 defect structures with PBEsol, and then, with r²SCAN, the best at each charge that the defect held. A relaxation stops, often at its first step in the second functional, once it is predicted to gain under 4 meV more in the first or 8 meV in the second, and that gain is counted. One that runs out of steps may have up to 50 meV left. The size correction (after Kumagai and Oba) uses a static permittivity of 18.3.", "VASP then relaxed the perfect cell and five of the defect's structures in HSE06, on the same lattice. The perfect cell's atoms hardly moved. The valence-band top is the perfect cell's highest level, moved by r²SCAN's step from its k-point to the true top, and the gap of 2.5 eV is HSE06's by our DFT code. These values leave out spin–orbit coupling, which hardly changes the ground state's gap.", "A carrier that is widely spread in r²SCAN isn't shown to be localised in the hybrid. In so small a cell its exchange with itself and the size correction then make its level too deep, so that isn't settled.", "With r²SCAN, VASP also relaxed the states that are stable or nearly so in a larger supercell, of 130 atoms whose images lie 13.1 Å apart, and corrected them likewise. That changed their energies by +0.02 eV at +2, −0.14 eV at +1, −0.02 eV at 0, −0.17 eV at −1 and −0.41 eV at −2. HSE06 wasn't run in that cell, and its energies at those charges are given the same changes. A still larger cell might move a level by up to as much again, either way.", "As the Fermi level rises through the gap, the defect's charge goes from +2 to +1, then −2. (+2/+1) isn't settled, and came out 0.19 eV above the valence-band top and 2.32 eV below the conduction-band bottom. (+1/−2) lies 0.96 eV above the valence-band top and 1.55 eV below the conduction-band bottom. It takes more than one electron at once (negative U), and there the charge 0 lies 0.18 eV higher and −1 lies 0.19 eV higher.", "Counting from the valence-band top, the study from r²SCAN's energies, in the same gap, has (+2/0) at 0.47 eV; (0/−1) at 0.52 eV; (−1/−2) at 1.23 eV. Not all of that study's levels are settled.", "At a charge of −2, it has 6 O at 2.35 Å, where Sn had 6 O at 2.07 Å. At a charge of +1, with one unpaired electron and 62% of the atoms' spin on one O, it has 5 O at 2.33 to 2.56 Å, where Sn had 6 O at 2.07 Å (of which 1 O is now 2.88 Å away), and lies 0.8 Å off the site, and one O atom has moved 2.8 Å off its site. At a charge of +2, with two unpaired electrons and 83% of the atoms' spin on three O, it has 6 O at 2.34 to 2.82 Å, where Sn had 6 O at 2.07 Å, and lies 0.8 Å off the site, and one O atom has moved 2.5 Å off its site.", "The defect's own relaxation in HSE06 gained 0.18 eV at +2, 0.40 eV at +1, 0.04 eV at 0, 0.03 eV at −1 and 0.01 eV at −2.", "The following capture's numbers are only for information, and aren't settled, since one of its two states isn't counted as stable. At a charge of +1 the defect can capture an electron from the conduction-band bottom, which frees 1.38 eV. The atoms then move, by 5.8 amu^½ Å in mass-weighted distance, and give 1.33 eV to phonons, so the emission peaks at 0.05 eV. Of that relaxation, 0.35 eV is the correction for the cell's size, mostly for the ions' polarisation beyond it. The motion and its forces are only those within the cell. By the forces that set off that motion, the phonons' mean energy is 50 meV, and so the Huang–Rhys factor is 27. That makes the band 0.61 eV wide at half its height in the cold, and 0.70 eV at 300 K. The two states' parabolas cross 0.00 eV up, which is the classical barrier to capture without light. Any error in HSE06's gap passes into these energies. This capture is at the level (+1/0), 1.14 eV above the valence-band top and 1.38 eV below the conduction-band bottom. That isn't among the levels above, since the state at a charge of 0 misses being stable by 0.18 eV where it comes nearest. In that state, it has 6 O at 2.35 to 2.72 Å, where Sn had 6 O at 2.07 Å, and lies 0.6 Å off the site, and one O atom has moved 2.6 Å off its site.", "That near the valence-band top, and at so high a charge, (+2/+1) may not lie in the gap at all, given the error of the correction for the cell's size. Not every starting structure settled in the search for a distortion that traps a hole at a charge of −2, so a lower state at a charge of −1 may have been missed.", "HSE06 often makes so wide a gap too narrow, by a few tenths of an eV or, in the widest, by over 2 eV, so levels may lie further from one edge or both than is given, and one just inside the true gap may be missed."]}, "run_times": {"this_property": ["Our DFT code, r²SCAN single point (5 atoms, 128 k-points): 4 s on 4 vCPUs (AMD EPYC).", "Our DFT code, HSE06 single point (5 atoms, 128 k-points): 8 s on 16 vCPUs (AMD EPYC).", "Our DFT code, r²SCAN single point with band energies (5 atoms, 256 k-points, bands at 4 k-points): 4 s on 4 vCPUs (AMD EPYC).", "Our DFT code, r²SCAN DFPT Γ-point phonons, permittivity and Born charges with their ground state (5 atoms, 256 k-points, further k-points of its own for the field's response): 19 s on 4 vCPUs (AMD EPYC).", "pydefect, finite-size charge corrections, 28 runs: 2 to 4 s each on 4 vCPUs, summing to 67 s.", "Its runs, timed or not, include those on the perfect crystal, and the semilocal search for the defect's structures."]}}